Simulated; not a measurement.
{"formula": "CaV3Sb4", "space_group": "Fmmm", "property": "Bader charges", "method": {"name": "r²SCAN, with Bader's analysis of the density", "program": "our DFT code", "known_error": "In our tests on over 100 crystals, our DFT code's and VASP's mean charges of an element differed by 0.01 e in the median, and by about 0.3 e at most, in perchlorates, where our DFT code's match a calculation with all the electrons."}, "notes": ["Sites are numbered by element in the order of the structure's list, and are given only where an element's atoms differ by 0.05 e or more.", "A Bader charge is not an oxidation state: in a salt it's usually smaller, and in an alloy it also counts how the atoms share the space.", "Our own script averages the atoms' charges, and gives any maximum of the density on a bond between two like atoms of a non-metal or metalloid to those atoms.", "Electrons between the atoms, as in an electride, count as an atom's unless the density has a maximum there.", "The values leave out spin–orbit coupling.", "The remaining notes are on the crystal's structure and ground state.", "r²SCAN can give a metal moments that are too large, or that the real one lacks, and can choose the wrong order.", "r²SCAN's large moments on V made several metals' volumes over 5% too large in our tests."], "caution": "The crystal's structure or ground state is in some doubt; see the notes after the results.", "structure": {"cell": {"a": 5.673, "b": 10.084, "c": 24.122}, "sites": [["Ca", "8i", 0, 0, 0.1954], ["V", "8i", 0, 0, 0.4127], ["V", "16j", 0.25, 0.25, 0.0928], ["Sb", "8h", 0, 0.328, 0], ["Sb", "8i", 0, 0, 0.0645], ["Sb", "16m", 0, 0.156, 0.3179]], "relaxed_in": "r²SCAN", "starting_structure": "a calculated one from the Open Quantum Materials Database"}, "values": {"mean_charges_e": {"Ca": 1.39, "V": 0.75, "Sb": -0.91}, "charges_of_unlike_sites_e": {"Sb1": -0.74, "Sb2": -0.83, "Sb3": -1.03}, "mean_basin_volumes_Å3": {"Ca": 14.4, "V": 12.6, "Sb": 30.1}}, "ground_state": {"method": "r²SCAN", "program": "our DFT code", "energy_above_hull_meV_per_atom": 56, "magnetic_order": "antiferromagnetic"}, "notes_on_the_results": {"notes": ["The remaining notes are on the crystal's structure and ground state.", "In its magnetic order, a distortion shifts atoms by up to 0.09 Å, which is averaged out in the structure that is given."]}, "run_times": {"this_property": ["Our DFT code, r²SCAN single point with Bader charges (32 atoms, 160 k-points, spin-polarised): 6.3 min on 16 vCPUs (AMD EPYC)."]}}